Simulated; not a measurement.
{"formula": "LiZr3Ir4", "space_group": "I4/mmm", "property": "Bader charges", "method": {"name": "r²SCAN, with Bader's analysis of the density", "program": "our DFT code", "known_error": "In our tests on over 100 crystals, our DFT code's and VASP's mean charges of an element differed by 0.01 e in the median, and by about 0.3 e at most, in perchlorates, where our DFT code's match a calculation with all the electrons."}, "notes": ["A Bader charge is not an oxidation state: in a salt it's usually smaller, and in an alloy it also counts how the atoms share the space.", "Our own script averages the atoms' charges, and gives any maximum of the density on a bond between two like atoms of a non-metal or metalloid to those atoms.", "Electrons between the atoms, as in an electride, count as an atom's unless the density has a maximum there.", "The values leave out spin–orbit coupling."], "values": {"mean_charges_e": {"Li": 0.86, "Zr": 1.76, "Ir": -1.53}, "mean_basin_volumes_Å3": {"Li": 3.1, "Zr": 12.1, "Ir": 23.4}}, "structure": {"cell": {"a": 4.412, "c": 13.683}, "sites": [["Li", "2a", 0, 0, 0], ["Zr", "2b", 0, 0, 0.5], ["Zr", "4e", 0, 0, 0.2444], ["Ir", "8g", 0, 0.5, 0.1233]], "relaxed_in": "r²SCAN", "starting_structure": "a calculated one from the Alexandria database"}, "ground_state": {"method": "r²SCAN", "program": "our DFT code", "energy_above_hull_meV_per_atom": 31, "magnetic_order": "none"}, "run_times": {"this_property": ["Our DFT code, r²SCAN single point with Bader charges (8 atoms, 800 k-points): 26 s on 4 vCPUs (Intel Xeon)."]}}